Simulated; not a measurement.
{"formula": "Sr3Ca4", "space_group": "Immm", "property": "magnetic moments under pressure", "method": {"name": "r²SCAN, from cells of slightly less and more volume with the shape and atoms relaxed, at 0 K", "program": "dft", "known_error": "In our tests of r²SCAN on three strongly magnetic metals, the net moment's fall with pressure was within 12% of the measured one in two of them, but three times too small in YFe₂, and in 29 crystals whose d ln m/d ln V was 1 or more, another meta-GGA found no magnetic order in half, and typically differed by a factor of two in the rest."}, "caution": "Some of these results are doubtful; see the notes after them.", "values": {"log_moment_slope_with_log_volume": 0.14, "hydrostatic_bulk_modulus_GPa": 14.9}, "structure": {"cell": {"a": 4.119, "b": 5.732, "c": 28.846}, "sites": [["Sr", "2a", 0, 0, 0], ["Sr", "4i", 0, 0, 0.1445], ["Ca", "4i", 0, 0, 0.2836], ["Ca", "4i", 0, 0, 0.4277]], "relaxed_in": "r²SCAN", "starting_structure": "a calculated one from the Alexandria database"}, "ground_state": {"method": "r²SCAN", "program": "dft", "energy_above_hull_meV_per_atom": 25, "magnetic_order": "ferromagnetic", "kind_of_order_is_decided_in_this_method": false}, "notes_on_the_results": {"notes": ["With 2% less and more volume (steps of 0.02 in ln V), and the shape and atoms relaxed, in the same magnetic order, the pressure changes by +0.31 and −0.29 GPa, which is a bulk modulus of 14.9 GPa. Each 1% of volume changes a by 0.34%, b by 0.31% and c by 0.34%.", "The integral of the spin density's size, which is 0.13 μB per atom, changes by −0.38% when squeezed and by +0.19% when stretched, so d ln m/d ln V is 0.14. The net moment changes by +0.006 and −0.010 μB per formula unit.", "Its elastic constants didn't settle whether the structure is mechanically stable, and these results are for it with its symmetry kept.", "The remaining notes are on the crystal's structure and ground state.", "The magnetic order is undecided, since the lowest states are too close to rank with confidence. DFT often gives a metal weak moments that the real one lacks, so this one's may not be real."]}, "run_times": {"this_property": ["r²SCAN relaxation in a fixed cell, 8 runs (7 atoms, 288 k-points, spin-polarised): from 45 s (1 step) to 93 s (2 steps) on 16 vCPUs (Intel Xeon), summing to 9.2 min."]}}